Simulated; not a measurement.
{"formula": "Sc7Ge2Te2", "space_group": "Imm2", "property": "magnetic moments under pressure", "method": {"name": "r²SCAN, from cells of slightly less and more volume with the shape and atoms relaxed, at 0 K", "program": "dft", "known_error": "In our tests of r²SCAN on three strongly magnetic metals, the net moment's fall with pressure was within 12% of the measured one in two of them, but three times too small in YFe₂, and in 29 crystals whose d ln m/d ln V was 1 or more, another meta-GGA found no magnetic order in half, and typically differed by a factor of two in the rest."}, "notes": ["The values leave out spin–orbit coupling.", "The remaining notes are on the crystal's structure and ground state.", "r²SCAN can give a metal moments that are too large, or that the real one lacks, and can choose the wrong order."], "values": {"log_moment_slope_with_log_volume": 1.42, "hydrostatic_bulk_modulus_GPa": 76.9}, "structure": {"cell": {"a": 4.012, "b": 13.912, "c": 8.841}, "sites": [["Sc", "2a", 0, 0, 0], ["Sc", "4d", 0, 0.1297, 0.403], ["Sc", "4d", 0, 0.3171, 0.6139], ["Sc", "4d", 0, 0.3482, 0.2426], ["Ge", "4d", 0, 0.2349, 0.9222], ["Te", "2a", 0, 0, 0.6609], ["Te", "2b", 0, 0.5, 0.7604]], "relaxed_in": "r²SCAN", "starting_structure": "a calculated one from the Alexandria database"}, "ground_state": {"method": "r²SCAN", "program": "dft", "energy_above_hull_meV_per_atom": 41, "magnetic_order": "antiferromagnetic"}, "notes_on_the_results": {"notes": ["With 2% less and more volume (steps of 0.02 in ln V), and the shape and atoms relaxed, in the same magnetic order, the pressure changes by +1.60 and −1.47 GPa, which is a bulk modulus of 76.9 GPa. Each 1% of volume changes a by 0.28%, b by 0.36% and c by 0.36%.", "The integral of the spin density's size, which is 0.17 μB per atom, changes by −2.73% when squeezed and by +2.93% when stretched, so d ln m/d ln V is 1.42."]}, "run_times": {"this_property": ["r²SCAN relaxation in a fixed cell, 9 runs (22 atoms, 180 k-points, spin-polarised): from 3.6 min (3 steps) to 11 min (4 steps) on 16 vCPUs (AMD EPYC), summing to 52 min."]}}